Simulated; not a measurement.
{"formula": "Ba2Zn(PO4)2", "space_group": "C2/m", "property": "band gap under pressure", "method": {"name": "r²SCAN, from cells of slightly less and more volume with the shape and atoms relaxed, at 0 K", "program": "dft", "known_error": "In our tests of r²SCAN on nine mostly stiff crystals without moments, the gap's dE/d ln V was on average 1.0 eV from the measured one and its dE/dP 7 meV per GPa, though a soft crystal's error per GPa can be many times that."}, "notes": ["The remaining notes are on the crystal's structure and ground state.", "The gap in r²SCAN is typically 20 to 30% too narrow, by our tests."], "structure": {"cell": {"a": 12.203, "b": 5.199, "c": 6.877, "beta": 105.4}, "sites": [["Ba", "4i", 0.3258, 0, 0.2862], ["Zn", "2a", 0, 0, 0], ["P", "4i", 0.3644, 0, 0.798], ["O", "4i", 0.2438, 0, 0.654], ["O", "4i", 0.453, 0, 0.6788], ["O", "8j", 0.1249, 0.2583, 0.0638]], "relaxed_in": "r²SCAN", "starting_structure": "a calculated one, made by putting other elements into a structure from the Materials Project or the Crystallography Open Database and relaxing it with the learned potential PET-OMat"}, "values": {"gap_slope_with_pressure_meV_per_GPa": 34.8, "gap_slope_with_log_volume_eV": -2.27, "least_direct_gap_slope_with_log_volume_eV": -2.87, "hydrostatic_bulk_modulus_GPa": 65.2}, "ground_state": {"method": "r²SCAN", "program": "dft", "energy_above_hull_meV_per_atom": 37, "band_gap_eV": 4.17, "magnetic_order": "none"}, "notes_on_the_results": {"notes": ["With 2% less and more volume (steps of 0.02 in ln V), and the shape and atoms relaxed, the pressure changes by +1.37 and −1.24 GPa, which is a bulk modulus of 65.2 GPa. Each 1% of volume changes a by 0.31%, b by 0.22% and c by 0.45%, and the angles too.", "The r²SCAN gap changes by +44 meV when squeezed and by −47 meV when stretched, so dE/d ln V is −2.27 eV and dE/dP is 34.8 meV per GPa.", "The least direct gap changes by +56 meV when squeezed and by −59 meV when stretched, so its dE/d ln V is −2.87 eV and its dE/dP is 44.1 meV per GPa."]}, "run_times": {"this_property": ["r²SCAN relaxation in a fixed cell, 7 runs (13 atoms, 192 k-points): from 11 s (1 step) to 20 s (5 steps) on 16 vCPUs (AMD EPYC), summing to 1.9 min.", "r²SCAN single point with band energies, 3 runs (13 atoms, bands at 46 k-points): from 16 s (50 k-points) to 17 s (48 k-points) on 4 vCPUs (AMD EPYC), summing to 50 s.", "Together these used 34 vCPU-minutes."]}}